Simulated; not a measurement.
{"formula": "Ca5NpN5", "space_group": "C2/m", "property": "magnetic ground state among collinear orders", "method": {"name": "r²SCAN", "program": "dft", "known_error": "On compounds of Ce, Yb and the actinides in our tests, it told rightly whether a magnet has a net moment or is an antiferromagnet in 29 of 41, and gave moments to 30 of 43 that have no magnetic order."}, "notes": ["The moments are spins alone, and a site's is that within a sphere whose radius is about 0.4 of its atom's shortest bond.", "A label such as N2 counts that element's sites, in the structure's order.", "The values with spin–orbit coupling rest on a further run, with no atom moved and the spins started along c. All the others leave it out. A small change in an actinide's spin doesn't show that the coupling matters little.", "A partly filled 5f shell has several states in r²SCAN, and a calculation can end in one that is up to 0.1 eV per atom above the lowest, with another gap and another ranking of the magnetic orders.", "The moments on neptunium are the spins alone, without the orbital moment, which opposes the spin and is usually as large or larger. The real moments on neptunium, and their order, may be quite different, or they may vanish.", "The fillings of the 5f orbitals in these states weren't compared, so some of the difference between them may not be a coupling of the spins.", "r²SCAN puts the filled 5f levels of neptunium too high and the empty ones too low, so the real gap may be much wider than r²SCAN's.", "With spin–orbit coupling a gap in r²SCAN is usually too narrow, so it needn't be nearer the real one than the gap without."], "caution": "Some of these results are doubtful; see the notes after them.", "values": {"magnetic_order": "antiferromagnetic", "kind_of_order_is_decided_in_this_method": true, "net_moment_μB_per_formula_unit": 0.0, "site_moments_μB": {"Np": [1.2, -1.2], "N2": [0.07, -0.07], "N3": [0.06, -0.06]}, "with_spin_orbit": {"sizes_of_spin_moments_μB": {"Np": 1.09}, "net_spin_moment_μB_per_formula_unit": 1.0}, "without_it_on_the_same_k_points": {"sizes_of_spin_moments_μB": {"Np": 1.2}, "net_spin_moment_μB_per_formula_unit": 0.0}, "list_of_orders": [{"order": "the ground state's order (spins opposed in all of the Np–Np pairs at 4.91 Å, half at 6.04 Å and all at 6.89 Å)", "energy_meV_per_magnetic_atom": -275}, {"order": "spins opposed in all of the Np–Np pairs at 4.91 Å, half at 6.04 Å and none at 6.89 Å", "energy_meV_per_magnetic_atom": -12.7}, {"order": "parallel spins", "energy_meV_per_magnetic_atom": 0}, {"order": "spins opposed in none of the Np–Np pairs at 4.91 Å, none at 6.04 Å and all at 6.89 Å", "energy_meV_per_magnetic_atom": 8.0}]}, "structure": {"cell": {"a": 11.051, "b": 4.901, "c": 6.895, "beta": 108.8}, "sites": [["Ca", "2a", 0, 0, 0], ["Ca", "4i", 0.319, 0, 0.1767], ["Ca", "4i", 0.3298, 0, 0.6542], ["Np", "2c", 0, 0, 0.5], ["N", "2d", 0, 0.5, 0.5], ["N", "4i", 0.1411, 0, 0.3495], ["N", "4i", 0.1505, 0, 0.8005]], "relaxed_in": "r²SCAN", "starting_structure": "a calculated one from the Alexandria database"}, "ground_state": {"method": "r²SCAN", "program": "dft", "energy_above_hull_meV_per_atom": 11}, "notes_on_the_results": {"notes": ["By their coarse meshes of k-points, the list's energies can be several meV off.", "Spins are opposed in all of the Np–Np pairs at 4.90 Å and in half at 6.04 Å. The spins form alternating (1 1 −1) layers, 3.9 Å apart. The pairs that N bridges at over 140° are Np–N–Np at 4.90 Å (180°), all opposed.", "This is the lowest state found from seven collinear starts. The list's distances and energies, per Np, are from rougher runs with fewer k-points, on the structure relaxed from parallel spins. With the two compared states relaxed and with the full k-points, this state lies 44 meV per Np below parallel spins. The list leaves out further states, from +20 up.", "The list's differences are far larger than the final runs', so its states probably have other fillings of the orbitals, and those differences aren't couplings of the spins."]}}